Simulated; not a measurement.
{"formula": "Ba2AgAu3Bi4", "space_group": "P-4m2", "property": "optical response and colour of a metal", "method": {"name": "r²SCAN+rVV10", "program": "dft", "known_error": "In our tests on 21 metals, its reflectance near 633 nm missed the measured one by 4 percentage points in the median, but by 19 to 28 in copper, TiN and AuAl₂, and in an earlier test by 38 in VN."}, "notes": ["The spectrum is that of independent particles, without local fields or spin–orbit coupling. The free electrons' damping isn't calculated, but taken as 0.1 eV. The transitions between bands are smeared by 0.1 eV, and their lifetimes, which would smooth peaks and dips, are left out.", "A reflectance is a flat surface's at normal incidence, and the colour is that of its mirror reflection in daylight. They and ε are means over polarisations. The film is free-standing and has that mean ε, and the sunlight is AM1.5G. The sphere is far smaller than the wavelength, and a value for a range is a mean over photon energy. The dip is the lowest clear local minimum from 390 to 750 nm, and its place is only rough.", "r²SCAN+rVV10 puts the filled d bands of Au too high, so any transitions from them begin too low, in a true metal by some tenths of an eV.", "The lowest plasmon is taken as the first energy at which ε₁ rises through zero with an ε₂ under 2, or under 5 if that zero is sharp. The strongest peak of energy loss can lie far higher. Over 8 eV ε₁ often grazes zero, so the plasmon can be many eV wide, and another zero could have counted. Its energy hasn't been tested against measurement."], "structure": {"cell": {"a": 4.961, "c": 11.61}, "sites": [["Ba", "2g", 0, 0.5, 0.2406], ["Ag", "1a", 0, 0, 0], ["Au", "1b", 0.5, 0.5, 0], ["Au", "2g", 0, 0.5, 0.633], ["Bi", "1c", 0.5, 0.5, 0.5], ["Bi", "1d", 0, 0, 0.5], ["Bi", "2g", 0, 0.5, 0.8713]], "relaxed_in": "r²SCAN+rVV10", "starting_structure": "a calculated one from the Alexandria database"}, "values": {"unscreened_plasma_energy_of_free_electrons_eV": 3.87, "least_unscreened_plasma_energy_over_polarisations_eV": 2.19, "polarisation_of_plasmon_and_onset": "across c", "lowest_plasmon_eV": 10.69, "interband_onset_eV": null, "reflectance_percent": {"450 nm": 47, "550 nm": 49, "633 nm": 49, "650 nm": 49}, "permittivity_at_633_nm": {"ε1": 2.8, "ε2": 18}, "dip_in_reflectance": {"wavelength_nm": 470, "reflectance_percent": 46}, "interband_ε2": {"0.5 eV": 16, "0.75 eV": 20, "1 eV": 18, "1.25 eV": 19, "1.5 eV": 18, "2 eV": 18, "3 eV": 14, "5 eV": 6.8}, "colour_CIELAB": {"L*": 75, "a*": 0, "b*": 1, "C*": 1}, "sunlight_absorbed_by_an_opaque_piece_percent": 48, "daylight_through_a_10_nm_film_percent": 27, "width_of_hyperbolic_range_eV": 0.0, "absorption_of_a_small_sphere_in_water_um2_per_um3": {"400 to 700 nm": 15, "700 to 1350 nm": 6.5}, "mean_interband_ε2_from_800_to_2500_nm": 18}, "ground_state": {"method": "r²SCAN+rVV10", "program": "dft", "energy_above_hull_meV_per_atom": 24, "magnetic_order": "none"}, "notes_on_the_results": {"notes": ["The free electrons' plasma energy is 3.87 eV (4.5 across c and 2.2 along c). The plasmon is given for light polarised across c, where the crystal conducts best. That polarisation's ε₁ first rises through zero at 1.39 eV, but with an ε₂ of 16 that is too damped to count as a plasmon. The lowest zero that is sharp, or has little loss, is the plasmon at 10.69 eV.", "For light polarised across c, the ε₂ of the transitions between bands is already over 1 at 0.3 eV, the lowest energy that is looked at, so no onset is given. A clear window, in which it stays under 1 just above the plasmon, is looked for only where the plasmon lies under 5 eV.", "At 633 nm, depending on the polarisation, it reflects 47% across c and 54% along c, a contrast of 7 points.", "The absorption of a small sphere of it in water has no strong, clear peak between 0.5 and 5 eV, but rises to 76 μm² per μm³ by 5 eV. The sphere's plasmon needs ε₁ near −3.5 and a small ε₂.", "From 0.50 eV to 1.39 eV, ε₁ is negative for one polarisation and positive for another, and that is the widest of several such stretches. But to count as hyperbolic it has to be larger in size than ε₂ in both, and no such range is 0.05 eV wide. Within that stretch it comes nearest at 0.61 eV, where ε is −30 + 30i across c and 10 + 10i along c."]}, "run_times": {"this_property": ["r²SCAN+rVV10 single point with independent-particle optics (10 atoms, 216 k-points, 168 bands, k·p interpolation between the k-points): 2.8 min on 4 vCPUs (AMD EPYC)."]}}